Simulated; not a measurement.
{"formula": "Rh5ZnIn4", "space_group": "P4/mmm", "property": "orbital make-up of the electronic states", "method": {"name": "r²SCAN, with Löwdin's projections of the states", "program": "our DFT code", "known_error": "In our tests on 61 crystals, our DFT code and VASP agreed within 0.05 eV on a centre and 1 point on a share nine times in ten, but another choice of orbitals often changes a share by 10 to 60% of itself, and typically moves a centre by 0.1 eV, or by 0.3 for an early metal's d and 0.7 for a metal's p."}, "notes": ["Our DFT code projects the states on free atoms' orbitals, made orthogonal by Löwdin's method, and our own script averages over energy, so counts and shares are approximate.", "A shell's centre is the mean energy of the middle 80% of its filled states, over all its element's atoms, and its marks are the means around their 10% and 90% points. Its count includes its share of the bonds, so a formally empty shell has one too.", "In our tests against measurement (in arXiv:1505.05245 and arXiv:2007.11150), r²SCAN put the d states of Zn and Cd 1.6 to 3.2 eV too high.", "Energies are from the Fermi level, and states are counted down to −12 eV, or −17 for Zn 3d, In 5s and In 5p. A shell may have gaps between its marks, so its centre is a mean and needn't be a level. Weight in a distant band can pull a mark far out, and the centre too.", "Densities of states are of both spins, and are converged to about 5%, except beside narrow peaks and in dips. Those at the Fermi level are averaged over about 0.1 eV, so beside a steep edge they take in its tail.", "The rest of the states lies in shells that aren't named, such as most elements' outer s, or in no orbital, as between the atoms. Most metals' empty p shells aren't projected on, so their neighbours' counts and shares take in part of that weight.", "These states are calculated without spin–orbit coupling, which would split In 5p."], "values": {"filled_shells": {"Rh 4d": {"electrons_per_atom": 8.5, "centre_eV": -2.49, "lower_mark_eV": -4.6, "upper_mark_eV": -1.1}, "Zn 3d": {"electrons_per_atom": 10.0, "centre_eV": -7.07, "lower_mark_eV": -7.3, "upper_mark_eV": -6.4}, "In 5s": {"electrons_per_atom": 1.0, "centre_eV": -7.04, "lower_mark_eV": -9.3, "upper_mark_eV": -4.3}, "In 5p": {"electrons_per_atom": 2.0, "centre_eV": -4.27, "lower_mark_eV": -7.9, "upper_mark_eV": -1.6}}, "states_at_the_fermi_level_per_eV_per_atom": 0.24, "mean_states_per_eV_per_atom_in_ranges_from_the_fermi_level": {"−1.5 to 0 eV": 0.64, "−0.3 to 0 eV": 0.24, "0 to 0.3 eV": 0.44, "0 to 1.5 eV": 0.41}, "shares_at_the_fermi_level_percent": {"Rh 4d": 66, "In 5p": 23, "In 5s": 2, "the rest": 9}, "states_at_the_fermi_level_per_eV_per_atom_of_its_element": {"Rh 4d": 0.31, "Zn 3d": 0.009, "In 5s": 0.011, "In 5p": 0.14}}, "structure": {"cell": {"a": 3.168, "c": 15.749}, "sites": [["Rh", "1a", 0, 0, 0], ["Rh", "2g", 0, 0, 0.2048], ["Rh", "2g", 0, 0, 0.4093], ["Zn", "1d", 0.5, 0.5, 0.5], ["In", "2h", 0.5, 0.5, 0.1032], ["In", "2h", 0.5, 0.5, 0.3101]], "relaxed_in": "r²SCAN", "starting_structure": "a calculated one from the Alexandria database"}, "ground_state": {"method": "r²SCAN", "program": "our DFT code", "energy_above_hull_meV_per_atom": 4, "magnetic_order": "none"}, "notes_on_the_results": {"notes": ["Within 1.5 eV of the Fermi level the density of states, per eV and atom and averaged over about 0.1 eV, is highest (1.46) at the lower end of that range. Within 1.5 eV of the Fermi level it is lowest (0.22) at −0.05 eV."]}, "run_times": {"this_property": ["Our DFT code, r²SCAN single point with density of states (10 atoms, 363 k-points, 2,205-point k-mesh for the density of states): 17 s on 16 vCPUs (AMD EPYC)."]}}